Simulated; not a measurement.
{"formula": "Mg2MnRh3", "space_group": "Cmmm", "property": "magnetic moments under pressure", "method": {"name": "r²SCAN, from cells of slightly less and more volume with the shape and atoms relaxed, at 0 K", "program": "dft", "known_error": "In our tests of r²SCAN on three strongly magnetic metals, the net moment's fall with pressure was within 12% of the measured one in two of them, but three times too small in YFe₂, and in 29 crystals whose d ln m/d ln V was 1 or more, another meta-GGA found no magnetic order in half, and typically differed by a factor of two in the rest."}, "notes": ["The remaining notes are on the crystal's structure and ground state.", "r²SCAN can give a metal moments that are too large, or that the real one lacks, and can choose the wrong order."], "values": {"log_moment_slope_with_log_volume": 0.61, "hydrostatic_bulk_modulus_GPa": 141}, "structure": {"cell": {"a": 4.34, "b": 13.004, "c": 6.117}, "sites": [["Mg", "2a", 0, 0, 0], ["Mg", "2d", 0, 0, 0.5], ["Mg", "4i", 0, 0.3338, 0], ["Mn", "4j", 0, 0.3339, 0.5], ["Rh", "4l", 0, 0.5, 0.2572], ["Rh", "8n", 0, 0.1692, 0.2577]], "relaxed_in": "r²SCAN", "starting_structure": "a guess, made by putting other elements into another crystal's structure, and relaxing or resizing it with learned potentials"}, "ground_state": {"method": "r²SCAN", "program": "dft", "energy_above_hull_meV_per_atom": 0, "magnetic_order": "antiferromagnetic"}, "notes_on_the_results": {"notes": ["With 2% less and more volume (steps of 0.02 in ln V), and the shape and atoms relaxed, in the same magnetic order, the pressure changes by +2.95 and −2.68 GPa, which is a bulk modulus of 141 GPa. Each 1% of volume changes a by 0.32%, b by 0.32% and c by 0.36%.", "The integral of the spin density's size, which is 0.80 μB per atom, changes by −1.22% when squeezed and by +1.24% when stretched, so d ln m/d ln V is 0.61."]}, "run_times": {"this_property": ["r²SCAN relaxation in a fixed cell, 6 runs (24 atoms, 288 k-points, spin-polarised): from 82 s (2 steps) to 2.0 min (3 steps) on 16 vCPUs (Intel Xeon), summing to 10 min."]}}